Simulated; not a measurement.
{"film": "HfSi", "face": "HfSi(210)", "precursor": "Hf(CH3O)(MeCp)2(CH3)", "co_reactants": ["Si2Cl6", "H2"], "abbreviations": {"MeCpH": "1-methylcyclopentadiene, C6H8", "MeCp": "methylcyclopentadienyl, C6H7"}, "about": "A calculated cycle of thermal atomic layer deposition (ALD), in growth on one face of the film itself, so it says nothing of nucleation on another material. Its values are calculated, and use a measurement only where they say so. The precursor and the process may never have been tried, and volatility wasn't calculated. * marks an adsorbed species, (g) a gas and (s) a solid. Formulas show which atoms are joined, and no multiple bonds.", "caveat": "In rev-vdW-DF2's tests of this slab with Cl, CO and an adatom, a finer k-mesh than the energies' moved an energy of adsorption by up to 0.004 eV (0.2%), a wider cell (where the site was the same) by 0.009 eV (0.5%), and more held layers by 0.07 eV (4.1%), where the percentages are of those energies' mean size.", "series": ["Thermal ALD on HfSi(210) with Si2Cl6 and then H2, in which the metal's precursor changes", "Thermal ALD on HfSi(210) from Hf(CH3O)(MeCp)2(CH3), in which the co-reactant changes", "Thermal ALD from Hf(CH3O)(MeCp)2(CH3) and Si2Cl6 and then H2, in which the film or its face changes"], "conditions": "Hf(CH3O)(MeCp)2(CH3) at 10 Pa for 2 s, then Si2Cl6 at 100 Pa for 10 s, then H2 at 100 Pa for 10 s, each followed by 5 s in vacuum.", "method": {"slab": "The slab was cut from the crystal at rev-vdW-DF2's lattice (a = 6.878, b = 3.778, c = 5.234 Å), and is 6.0 Å thick, with its lowest 42% of atoms held and Si outermost. In rev-vdW-DF2 it had the lowest surface energy of 39 endings of 9 low-index faces that aren't polar, each in its smallest cell, at chemical potentials midway between those of the film's equilibria with its two neighbouring solids.", "dft": "Plane-wave PAW DFT in our DFT code. Each adsorbed fragment and each step was calculated alone on a slab about 11 to 14 Å wide. Learned potentials proposed poses and paths, and rev-vdW-DF2 gave the structures and the adsorbates' harmonic vibrations. r²SCAN+rVV10, optB88-vdW and RPBE are single points on those. optB88-vdW is close kin to rev-vdW-DF2, so their agreement shows little. RPBE has no dispersion, and can leave a molecule unbound on those structures, which acts as a false barrier to its landing, so its kinetics means little for bulky precursors.", "network": "The steps were listed by rule: the loss of each ligand, the scissions of small fragments, chosen transfers of H and of ligands, and the ways to volatile products. A step outside that list may be faster. A metal complex or silane that any of our cycles doses is taken only in the pose in which it lands, even where a step makes it on the face. Some have a form that is lower by 0.2 to about 2 eV, so such a step can be far too slow. A larger ligand breaks down only by the one or two routes that a rough search with the learned potential PET-MAD found easiest, and takes H in one order. That choice matters: for one Ru precursor, adding other cycles' carbon fragments cut the growth 7 to 600 times, and the precursor's own deposition thousands of times.", "rates": "Harmonic transition-state theory, on the adsorbates' own modes less a saddle's lowest, with those under 50 cm⁻¹ raised to that, and ideal gases with their full entropy. There's no tunnelling, and equivalent paths count once. Diffusion and a molecule's landing in its adsorbed state are assumed to have no barrier. An atom joins or leaves a solid, with no barrier, as a bare adatom. On a flat face a lone one usually lies well above the solid, so the last ligand may leave more easily at a real step or island. A metal atom can also do so with one of the face's O, as at a kink, and in a further run with one halogen. Either can give etching, which may or may not be real. Where DFT's layers of a compound film's own elements, or of Al or Zn, gather into islands, atoms also pass straight between those and the solids, which can speed etching as well as growth, though a step's values are a lone adatom's. Other atoms first have to leave theirs.", "simulation": "Our own mean-field rate equations, with 15 sites a nm² and nothing fitted to measurements, ran from the clean face for up to 100 cycles. Residues can go on building up for thousands, so even a growth that isn't marked as still changing may later fall, or stop. By-products never return, one with a metal, Si or B but no C or H leaves no faster than its vapour pressure in that functional allows (where it isn't also a reactant, and the calculated solids and 100 Pa of O2 can make it up; RPBE's is often many powers of ten above the others', and can give false etching), and the face keeps its structure. In a cycle, residues stay on top and block the face, and a solid that their chemical potentials favour is only noted. The precursor was also run by itself, on the steps that all its cycles on this face share, and once more with its metal's carbides, nitrides, oxides and phosphides free to grow and one atomic layer of the film within reach. Any carbon of its own can also become graphite, with no barrier, in a third such run, and in no other. In those three its own O, and its N except on a nitride, are crowded as its other fragments are. No other solid has a surface of its own, so the model can miss the growth of an oxide that ends a real window. The cycles ended sooner only where they repeated exactly, or were very slow to integrate. Any others are marked as still changing if their deposit varied by over 5% plus 0.005 atoms a nm² in the last 30, unless they swing. A swing's mean can depend on the time steps. The metal and each calculated compound of the film's two elements can grow, with no barrier to nucleation or to mixing, though a bare metal atom reaches a compound only through its pure solid, and one atomic layer of the earlier film can react in each cycle, or in the whole of a reactant's run by itself. Many windows rest on that depth. Si or B that nothing takes up stays adsorbed, so its dose limits itself by assumption. Bare foreign adatoms that are under 1e-20 a site name no solid, unless the face also holds islands of them, or bare carbon chains.", "crowding": "A fragment's binding weakens as in DFT's layers of it, or of one with the same two or more atoms other than H, and steeply beyond the densest, which a small cell can make too sharp for a large ligand. Any other, and NH3, is raised by the layer's spreading pressure times its van der Waals footprint, and if it's volatile by at most its binding. Any attraction in DFT's layers is left out, unless single atoms gather into islands. A gas with a calculated vapour pressure counts as volatile above 1e-4 Pa, a sharp switch that can itself start or stop the growth. Only this cycle's own layers lend their curves, so another cycle on this face may crowd the same fragment differently. A molecule that may lie on top of the layer takes almost no room, so one that evaporates slowly can pile up past a layer. A metal complex's saddle is raised as its reactants are, and any other by the mean of its two sides. There are no hydrogen bonds between unlike species, so NH3 and H2O are hindered too much. In 5678 of our rev-vdW-DF2 calculations of a fragment or a saddle in a layer of another, made after this rule was chosen, the mean rise was 0.52 eV, and 0.80 eV by this rule, whose mean error was 0.50 eV (77% of the rises' mean size). 40% of those layers were of O, CO, Cl or F, and 75% on pure metals. A full layer can jam, since a step's products need their whole size in it, which can give a false lack of growth. Growth can be very sensitive to those sizes: making one residue 7% smaller cut one cycle's a hundredfold, and giving fragments that differ only in H their own sizes, in place of one, moved some onsets by over 200 K, in several functionals alike. The model also assumes that H crowds only H, that bare metal atoms crowd only each other, that a co-reactant's own O, N, halogen, Si, B, Al or Zn species crowd only each other (but for O beside a halide or oxide precursor), and that all the rest crowd each other. In DFT's layers those groups do crowd each other. The assumption stands in for a real layer's defects and for reactions on top of it, so the groups' amounts can add up to more than a real face holds. One further run has a single group. Where a layer was calculated in two cells, and its lone fragment binds more strongly in the wider one than in the narrower, that gain is left out, as is any smaller repulsion."}, "checks_against_measurements": ["This model missed our pass mark against published processes (70% of each outcome right, and temperatures within 50 K, better than guessing their median and 75% in order). So did an earlier version, whose cases guided its changes. It ran at its own doses, on flat faces, and is fitted to no case, but wasn't built blind to any. Growth counted, self-limited or not, at any temperature that the paper tried, unless one foreign solid stayed favoured. The figures are rev-vdW-DF2's. Its new cases are too few for a pass. Of 6 processes that grew the metal, it grew it in 3, but all of those are just old cases with one more dose. In 6 that grew an oxide or a nitride, it grew no metal, but nothing else either. For 7 precursors, its temperatures of decomposition were a mean 219 K from the published ones (42% of the absolute temperature; +162 K with its sign), or 120 K (23%; +40 K) if their carbon can become graphite, against 85 K for guessing their median. Many of the published ones are only upper bounds, and one is disputed. On the old cases, which are no test of the changes, it grew the metal in 19 of the 24 that did (RPBE in 4, and rev-vdW-DF2 in 2 if every adsorbate crowds every other), and wrongly in 3 of the 11 that didn't. It was off by 78 K (16%; +58 K) in 18 lowest reported temperatures of growth, against 47 K for guessing, and by 267 K (50%; +255 K) in 8 of decomposition, or 126 K (24%; +37 K) with graphite, against 86 K. Temperatures outside 50 to 650 °C count as those ends, and without graphite 9 of the 15 precursors didn't decompose below 650 °C. Most of the processes that grew the metal burn the ligands of Ru, Rh or Ir, and none confirms the model's growth from a chloride, or of a silicide or an aluminide.", "The model also missed our pass mark on published processes for Co, Cu, Ni, Pt, W and four nitrides, with no silicide or aluminide among them. They were listed beforehand, but the model was then changed after runs on closely related cycles, and a few weren't calculated. In rev-vdW-DF2 it grew the metal in 13 of 15 that did (7 if every adsorbate crowds every other, and 4 in RPBE), though two of those were only a Cu precursor's own decomposition. The count stayed at 13 until more of nitrogen's steps were added, which made it 14, but that came after these results had been seen, so the gain is no test. It grew the metal in just 2 of 12 more that had been set aside as poorer tests. It grew a conducting nitride in 2 of 10 that did, and only from 450 °C. Of 28 that gave an oxide, another nitride or nothing, it wrongly grew the conductor in 11 (4 with that crowding), and nothing in 14. With O₂ or O₃ as the only co-reactant, all 12 processes of Co, Cu, Ni and W really gave oxides, but it gave the metal in 7. It was off by a mean 122 K (23% of the absolute temperature; +89 K with its sign) in 11 lowest reported temperatures of growth, most of all on the nitrides, against 79 K for guessing their median. In 11 temperatures of decomposition, many only bounds and none on Cu or Ni, it was off by 264 K (51%; +264 K), or 135 K (26%; +84 K) with graphite, against 66 K. Those figures count as 650 °C the 2 that didn't grow below that, and the 7 that didn't decompose (1 with graphite).", "Against the tabulated enthalpies of 26 whole reactions of 12 precursors (halides, carbonyls and RuO₄), for each molecule of precursor, the mean absolute error was 1.57 eV (47% of the mean size) in rev-vdW-DF2, 1.59 (47%) in r²SCAN+rVV10, 1.94 (57%) in optB88-vdW and 1.76 (52%) in RPBE. Every one was too far uphill in every method, so the methods' spread doesn't show this error. VASP repeated three of them in all but RPBE, and was a further 0.05 to 0.36 eV uphill (2% to 13% of the error). In rev-vdW-DF2, 93 differences between them of over 0.3 eV (5.1 on average) were 15% off, and 95% had the right sign. So rev-vdW-DF2 missed our pass mark (0.5 eV and 15%). For 3 that burn two precursors' ligands, the mean absolute error was 5.53 eV (8.9% of the mean size) in rev-vdW-DF2, 4.46 (7.1%) in r²SCAN+rVV10, 5.67 (9.1%) in optB88-vdW and 4.88 (7.8%) in RPBE. So rev-vdW-DF2 missed our pass mark (the same).", "Against 15 barriers of small molecules on Ru, Rh, Ir and NiAl, derived from measurements (three are those of functionals that match molecular beams, one of them RPBE), the mean absolute error was 0.41 eV (46% of the mean size) in rev-vdW-DF2, 0.50 (55%) in r²SCAN+rVV10, 0.35 (39%) in optB88-vdW and 0.16 (18%) in RPBE. On average rev-vdW-DF2 put the 7 from the gas 0.56 eV (77%) too low, the 5 splittings on the surface 0.29 eV (31%) too low and the 3 recombinations 0.28 eV (22%) too high. In rev-vdW-DF2, 29 differences between them of over 0.2 eV (0.87 on average) were 58% off, and 86% had the right sign. So rev-vdW-DF2 missed our pass mark (0.2 eV and 25%, with differences under 50% off and 85% right in sign). RPBE met it. Trends between faces are barely tested. No measured case had a halogen, a precursor or a large ligand, or was on Mo or a silicide.", "Against 9 binding energies of H, O and small molecules on Ru, Rh and Ir, derived from measurements, the mean absolute error was 0.33 eV (29% of the mean size) in rev-vdW-DF2, 0.49 (43%) in r²SCAN+rVV10, 0.33 (29%) in optB88-vdW and 0.29 (25%) in RPBE. In rev-vdW-DF2, all of them were too strong. RPBE's error is mostly that of NH₃ and two alkanes, which it binds too weakly or not at all. In rev-vdW-DF2, 7 differences between them of over 0.2 eV (0.61 on average) were 25% off, and 100% had the right sign. So rev-vdW-DF2 missed our pass mark (0.2 eV and 25%, with differences under 50% off and 85% right in sign). Trends between faces are barely tested. No measured case had a halogen, a precursor or a large ligand, or was on Mo or a compound."], "this_network": {"fragments": 128, "steps": {"with a saddle": 186, "with no saddle on their lowest proposed path": 2, "with an estimated top": 6, "dropped, since a fragment of theirs falls apart by itself": 3, "left out for want of a value": 1}, "layers": 17, "left_out": ["SiCl* + H* → HCl* + Si*"]}, "how_steps_are_given": "Each functional's list is the reaction energy and the barrier (electronic, in eV), and log10 of the rate constant per second at 200, 300 and 400 °C. All are for the bare face, and count from reactants that lie apart, so crowding changes them. A rate is the constant times each reactant's coverage, and a landing's is for one site at its dose's pressure. The bonds and the prefactor are rev-vdW-DF2's, and the prefactor goes with the electronic barrier at 300 °C. The lists of fastest steps rank only scissions, chosen transfers and desorption, and not additions or most other reverse steps, which may be faster.", "cycle": {"simulation": "rev-vdW-DF2's at 400 °C", "outcome": "no growth of HfSi, with solid HfO2 favoured", "route": "A closed route for one unit of film, which doesn't run at any useful rate. It's pieced together from the commonest steps in any of that simulation's cycles, with a preference for taking up a co-reactant and for ordinary by-products. On balance this route takes up no H2.", "net": {"reaction": "Hf(CH3O)(MeCp)2(CH3)(g) + 1/2 Si2Cl6(g) → HfSi(s) + 2 cyclo[C(CH2)CHCHCHCH](g) + CO(g) + 1/2 H2(g) + CH4(g) + 3 HCl(g)", "electronic energy, and free energy at 200, 300 and 400 °C with each gas at 1 bar, in eV": {"rev-vdW-DF2": [7.69, 3.02, 2.19, 1.35], "r²SCAN+rVV10": [8.47, 3.8, 2.96, 2.13], "optB88-vdW": [7.96, 3.29, 2.45, 1.62], "RPBE": [6.35, 1.68, 0.84, 0.01]}, "agreement": "The functionals agree on the sign at 300 °C, where they differ by up to 2.12 eV, or 100% of its mean size."}, "doses": [{"dose": "Hf(CH3O)(MeCp)2(CH3)", "sum": "Hf(CH3O)(MeCp)2(CH3)(g) → Hf(cyclo[C(CH2)CHCHCHCH])* + cyclo[C(CH2)CHCHCHCH](g) + CO(g) + 2 H2(g) + CH4(g)", "steps": [{"step": "Hf(CH3O)(MeCp)2(CH3)(g) → Hf(CH3O)(MeCp)2(CH3)*", "rev-vdW-DF2": [-1.9, 0.0, 3.6, 3.6, 3.5], "r²SCAN+rVV10": [-2.08, 0.0, 3.6, 3.6, 3.5], "optB88-vdW": [-2.05, 0.0, 3.6, 3.6, 3.5], "RPBE": [0.29, 0.29, -8.7, -8.0, -7.4]}, {"step": "Hf(CH3O)(MeCp)2(CH3)* → Hf(MeCp)2(CH3)* + CH3O*", "note": "Its top is the highest of several saddles.", "rev-vdW-DF2": [-0.1, 0.37, 8.8, 9.4, 9.9], "r²SCAN+rVV10": [0.01, 0.38, 8.6, 9.3, 9.7], "optB88-vdW": [0.05, 0.38, 8.6, 9.3, 9.8], "RPBE": [0.04, 0.44, 7.9, 8.7, 9.3], "bonds_at_the_saddle": "Hf–O 3.04 Å", "log10_prefactor": 12.6}, {"step": "Hf(MeCp)2(CH3)* → Hf(MeCp)(CH3)* + (MeCp)*", "rev-vdW-DF2": [-0.48, 0.35, 9.2, 9.8, 10.3], "r²SCAN+rVV10": [-0.41, 0.37, 9.0, 9.7, 10.2], "optB88-vdW": [-0.46, 0.31, 9.6, 10.2, 10.6], "RPBE": [-0.84, 0.3, 9.8, 10.3, 10.7], "bonds_at_the_saddle": "Hf–C 2.85 Å", "log10_prefactor": 12.9}, {"step": "Hf(MeCp)(CH3)* → Hf(MeCp)* + CH3*", "rev-vdW-DF2": [0.99, 1.41, -1.7, 0.9, 2.7], "r²SCAN+rVV10": [1.12, 1.6, -3.7, -0.7, 1.3], "optB88-vdW": [1.05, 1.39, -1.5, 1.1, 2.9], "RPBE": [1.06, 1.38, -1.4, 1.2, 3.0], "bonds_at_the_saddle": "Hf–C 3.91 Å", "log10_prefactor": 13.3}, {"step": "Hf(MeCp)* → Hf(cyclo[C(CH2)CHCHCHCH])* + H*", "rev-vdW-DF2": [0.05, 0.71, 6.0, 7.0, 7.8], "r²SCAN+rVV10": [-0.01, 0.73, 5.8, 6.9, 7.6], "optB88-vdW": [0.08, 0.77, 5.4, 6.5, 7.4], "RPBE": [0.21, 0.97, 3.2, 4.7, 5.8], "bonds_at_the_saddle": "C–H 1.64 Å", "log10_prefactor": 13.3}, {"step": "(MeCp)* → cyclo[C(CH2)CHCHCHCH]* + H*", "rev-vdW-DF2": [0.27, 1.03, 2.9, 4.5, 5.7], "r²SCAN+rVV10": [0.28, 1.1, 2.1, 3.9, 5.1], "optB88-vdW": [0.34, 1.11, 2.0, 3.8, 5.1], "RPBE": [0.5, 1.3, 0.0, 2.2, 3.7], "bonds_at_the_saddle": "C–H 1.70 Å", "log10_prefactor": 13.6}, {"step": "cyclo[C(CH2)CHCHCHCH]* → cyclo[C(CH2)CHCHCHCH](g)", "rev-vdW-DF2": [2.49, 2.49, -7.2, -2.7, 0.4], "r²SCAN+rVV10": [2.63, 2.63, -8.7, -4.0, -0.7], "optB88-vdW": [2.45, 2.45, -6.8, -2.4, 0.7], "RPBE": [1.21, 1.21, 6.4, 8.5, 10.0], "log10_prefactor": 19.2}, {"step": "CH3O* → HCHO* + H*", "rev-vdW-DF2": [0.56, 1.4, -1.4, 0.8, 2.5], "r²SCAN+rVV10": [0.54, 1.48, -2.3, 0.1, 1.9], "optB88-vdW": [0.67, 1.49, -2.4, 0.0, 1.8], "RPBE": [0.94, 1.83, -6.1, -3.0, -0.8], "bonds_at_the_saddle": "C–H 1.71 Å", "log10_prefactor": 13.1}, {"step": "HCHO* → HCO* + H*", "rev-vdW-DF2": [0.21, 0.77, 6.5, 7.7, 8.6], "r²SCAN+rVV10": [0.25, 0.86, 5.5, 6.9, 7.9], "optB88-vdW": [0.24, 0.79, 6.2, 7.5, 8.4], "RPBE": [0.33, 0.85, 5.6, 7.0, 8.0], "bonds_at_the_saddle": "C–H 1.72 Å", "log10_prefactor": 14.4}, {"step": "HCO* → CO* + H*", "rev-vdW-DF2": [0.21, 0.62, 7.9, 8.9, 9.6], "r²SCAN+rVV10": [0.24, 0.68, 7.3, 8.4, 9.2], "optB88-vdW": [0.22, 0.67, 7.4, 8.5, 9.3], "RPBE": [0.24, 0.64, 7.7, 8.7, 9.5], "bonds_at_the_saddle": "C–H 1.50 Å", "log10_prefactor": 14.4}, {"step": "CO* → CO(g)", "rev-vdW-DF2": [1.43, 1.43, 1.8, 4.3, 6.0], "r²SCAN+rVV10": [1.51, 1.51, 0.9, 3.6, 5.4], "optB88-vdW": [1.39, 1.39, 2.2, 4.6, 6.3], "RPBE": [0.83, 0.83, 8.2, 9.6, 10.5], "log10_prefactor": 16.9}, {"step": "CH3* + H* → CH4*", "rev-vdW-DF2": [-0.56, 0.55, 8.2, 9.2, 10.0], "r²SCAN+rVV10": [-0.59, 0.57, 8.0, 9.0, 9.8], "optB88-vdW": [-0.64, 0.49, 8.8, 9.7, 10.4], "RPBE": [-0.9, 0.29, 10.9, 11.5, 11.9], "bonds_at_the_saddle": "C–H 1.72 Å", "log10_prefactor": 14.1}, {"step": "CH4* → CH4(g)", "rev-vdW-DF2": [0.3, 0.3, 11.5, 11.9, 12.1], "r²SCAN+rVV10": [0.36, 0.36, 10.8, 11.3, 11.6], "optB88-vdW": [0.32, 0.32, 11.3, 11.7, 12.0], "RPBE": [-0.07, 0.0, 13.0, 13.1, 13.1], "log10_prefactor": 14.5}, {"step": "2 H* → H2*", "times": "2", "rev-vdW-DF2": [0.09, 0.67, 6.5, 7.7, 8.6], "r²SCAN+rVV10": [0.1, 0.71, 6.1, 7.4, 8.3], "optB88-vdW": [0.05, 0.66, 6.6, 7.8, 8.6], "RPBE": [-0.03, 0.62, 7.1, 8.2, 9.0], "bonds_at_the_saddle": "H–H 1.29 Å", "log10_prefactor": 13.6}, {"step": "H2* → H2(g)", "times": "2", "rev-vdW-DF2": [0.38, 0.38, 11.0, 11.6, 11.9], "r²SCAN+rVV10": [0.44, 0.44, 10.4, 11.1, 11.5], "optB88-vdW": [0.37, 0.37, 11.2, 11.7, 12.1], "RPBE": [0.18, 0.18, 13.0, 13.1, 13.1], "log10_prefactor": 14.9}]}, {"dose": "Si2Cl6", "sum": "Hf3Si2(s) + 1/2 Si2Cl6(g) → 3 HfSi(s) + 3 Cl*", "steps": [{"step": "Si2Cl6(g) → Si2Cl6*", "times": "1/2", "rev-vdW-DF2": [-1.58, 0.0, 4.7, 4.7, 4.6], "r²SCAN+rVV10": [-1.46, 0.0, 4.7, 4.7, 4.6], "optB88-vdW": [-1.66, 0.0, 4.7, 4.7, 4.6], "RPBE": [0.33, 0.33, -3.8, -3.0, -2.4]}, {"step": "Si2Cl6* → 2 SiCl3*", "times": "1/2", "note": "Its top isn't a converged saddle, but is held where a learned potential's was.", "rev-vdW-DF2": [-2.23, 0.0, 13.0, 13.1, 13.1], "r²SCAN+rVV10": [-2.22, 0.0, 13.0, 13.1, 13.1], "optB88-vdW": [-2.19, 0.0, 13.0, 13.1, 13.1], "RPBE": [-2.22, 0.0, 13.0, 13.1, 13.1], "log10_prefactor": 13.1}, {"step": "SiCl3* → SiCl2* + Cl*", "rev-vdW-DF2": [-0.35, 0.08, 12.0, 12.1, 12.2], "r²SCAN+rVV10": [-0.3, 0.12, 11.6, 11.8, 12.0], "optB88-vdW": [-0.35, 0.07, 12.1, 12.2, 12.3], "RPBE": [-0.27, 0.07, 12.1, 12.3, 12.3], "bonds_at_the_saddle": "Si–Cl 2.87 Å", "log10_prefactor": 12.8}, {"step": "SiCl2* → SiCl* + Cl*", "rev-vdW-DF2": [-0.29, 0.1, 11.8, 12.0, 12.1], "r²SCAN+rVV10": [-0.3, 0.17, 11.0, 11.3, 11.5], "optB88-vdW": [-0.36, 0.06, 12.1, 12.3, 12.4], "RPBE": [-0.42, 0.11, 11.7, 11.9, 12.0], "bonds_at_the_saddle": "Si–Cl 2.88 Å", "log10_prefactor": 12.8}, {"step": "SiCl* → Cl* + Si*", "rev-vdW-DF2": [-0.46, 0.15, 11.3, 11.6, 11.8], "r²SCAN+rVV10": [-0.58, 0.17, 11.1, 11.4, 11.6], "optB88-vdW": [-0.44, 0.18, 11.0, 11.3, 11.5], "RPBE": [-0.55, 0.18, 10.9, 11.3, 11.5], "bonds_at_the_saddle": "Si–Cl 2.59 Å", "log10_prefactor": 12.9}, {"step": "Hf3Si2(s) + Si* → 3 HfSi(s)", "reaction_energy_eV": {"rev-vdW-DF2": -1.0, "r²SCAN+rVV10": -1.15, "optB88-vdW": -0.97, "RPBE": -1.0}}]}, {"dose": "H2", "sum": "2 HfSi(s) + Hf(cyclo[C(CH2)CHCHCHCH])* + 3/2 H2(g) + 3 Cl* → Hf3Si2(s) + cyclo[C(CH2)CHCHCHCH](g) + 3 HCl(g)", "steps": [{"step": "H2(g) → H2*", "times": "3/2", "rev-vdW-DF2": [-0.38, 0.0, 5.8, 5.7, 5.7], "r²SCAN+rVV10": [-0.44, 0.0, 5.8, 5.7, 5.7], "optB88-vdW": [-0.37, 0.0, 5.8, 5.7, 5.7], "RPBE": [-0.18, 0.0, 5.5, 5.4, 5.4]}, {"step": "H2* → 2 H*", "times": "3/2", "rev-vdW-DF2": [-0.09, 0.58, 7.4, 8.3, 8.9], "r²SCAN+rVV10": [-0.1, 0.61, 7.2, 8.1, 8.7], "optB88-vdW": [-0.05, 0.62, 7.1, 8.0, 8.7], "RPBE": [0.03, 0.65, 6.7, 7.7, 8.4], "bonds_at_the_saddle": "H–H 1.29 Å", "log10_prefactor": 13.4}, {"step": "Hf(cyclo[C(CH2)CHCHCHCH])* + H* → Hf(MeCp)*", "rev-vdW-DF2": [-0.05, 0.66, 6.2, 7.4, 8.3], "r²SCAN+rVV10": [0.01, 0.74, 5.4, 6.7, 7.7], "optB88-vdW": [-0.08, 0.69, 5.9, 7.2, 8.1], "RPBE": [-0.21, 0.76, 5.2, 6.6, 7.6], "bonds_at_the_saddle": "C–H 1.64 Å", "log10_prefactor": 13.2}, {"step": "Hf(MeCp)* → Hf* + (MeCp)*", "rev-vdW-DF2": [1.47, 2.0, -8.2, -4.5, -1.9], "r²SCAN+rVV10": [1.81, 2.29, -11.3, -7.1, -4.1], "optB88-vdW": [1.44, 1.93, -7.4, -3.9, -1.4], "RPBE": [1.75, 2.21, -10.4, -6.3, -3.5], "bonds_at_the_saddle": "Hf–C 3.35 Å", "log10_prefactor": 13.1}, {"step": "(MeCp)* → cyclo[C(CH2)CHCHCHCH]* + H*", "values": "as above"}, {"step": "cyclo[C(CH2)CHCHCHCH]* → cyclo[C(CH2)CHCHCHCH](g)", "values": "as above"}, {"step": "Cl* + H* → HCl(g)", "times": "3", "note": "No minimum was found for HCl*, whose pieces stand for it.", "rev-vdW-DF2": [1.99, 1.99, -5.9, -2.2, 0.3], "r²SCAN+rVV10": [2.1, 2.1, -7.0, -3.1, -0.4], "optB88-vdW": [2.07, 2.07, -6.7, -2.9, -0.2], "RPBE": [1.53, 1.53, -0.9, 1.9, 3.8], "log10_prefactor": 15.3}, {"step": "Hf* → Hf(s)", "reaction_energy_eV": {"rev-vdW-DF2": -1.46, "r²SCAN+rVV10": -1.71, "optB88-vdW": -1.49, "RPBE": -1.51}}, {"step": "3 HfSi(s) → Hf3Si2(s) + Si*", "times": "2/3", "reaction_energy_eV": {"rev-vdW-DF2": 1.0, "r²SCAN+rVV10": 1.15, "optB88-vdW": 0.97, "RPBE": 1.0}}, {"step": "3/2 Hf(s) + Si* → 1/2 Hf3Si2(s)", "times": "2/3", "reaction_energy_eV": {"rev-vdW-DF2": -2.11, "r²SCAN+rVV10": -2.35, "optB88-vdW": -2.06, "RPBE": -2.1}}]}]}, "competing_reactions": {"fastest_steps_of_each_reactant_and_ligand": {"Hf(CH3O)(MeCp)2(CH3)*": [{"step": "Hf(CH3O)(MeCp)2(CH3)* → Hf(MeCp)2(CH3)* + CH3O*", "values": "as above"}, {"step": "Hf(CH3O)(MeCp)2(CH3)* → Hf(CH3O)(MeCp)2* + CH3*", "rev-vdW-DF2": [-0.28, 0.63, 6.4, 7.6, 8.4], "r²SCAN+rVV10": [-0.27, 0.65, 6.3, 7.5, 8.3], "optB88-vdW": [-0.16, 0.63, 6.5, 7.6, 8.5], "RPBE": [-0.06, 0.69, 5.8, 7.1, 8.0], "bonds_at_the_saddle": "Hf–C 2.87 Å", "log10_prefactor": 13.2}, {"step": "Hf(CH3O)(MeCp)2(CH3)* → Hf(CH3O)(MeCp)(CH3)* + (MeCp)*", "note": "Its top is the highest of several saddles.", "rev-vdW-DF2": [-1.18, 0.99, 5.1, 6.8, 7.9], "r²SCAN+rVV10": [-1.12, 1.06, 4.3, 6.1, 7.4], "optB88-vdW": [-1.06, 0.94, 5.5, 7.1, 8.3], "RPBE": [-1.05, 1.01, 4.9, 6.6, 7.8], "bonds_at_the_saddle": "Hf–C 3.22 Å", "log10_prefactor": 15.5}, {"step": "Hf(CH3O)(MeCp)2(CH3)* → Hf(CH3O)(MeCp)2(CH3)(g)", "rev-vdW-DF2": [1.9, 1.9, 2.0, 5.3, 7.7], "r²SCAN+rVV10": [2.08, 2.08, 0.1, 3.8, 6.3], "optB88-vdW": [2.05, 2.05, 0.4, 4.1, 6.6], "RPBE": [-0.29, 0.0, 13.0, 13.1, 13.1], "log10_prefactor": 22.1}], "Si2Cl6*": [{"step": "Si2Cl6* → SiCl2SiCl3* + Cl*", "note": "Its lowest proposed path had no saddle. Any further barrier is the height of a pose on that path over the lowest one.", "rev-vdW-DF2": [-1.77, 0.0, 13.0, 13.1, 13.1], "r²SCAN+rVV10": [-1.87, 0.0, 13.0, 13.1, 13.1], "optB88-vdW": [-1.81, 0.0, 13.0, 13.1, 13.1], "RPBE": [-2.02, 0.0, 13.0, 13.1, 13.1], "log10_prefactor": 13.1}, {"step": "Si2Cl6* → 2 SiCl3*", "values": "as above"}, {"step": "Si2Cl6* → Si2Cl6(g)", "rev-vdW-DF2": [1.58, 1.58, 1.2, 3.9, 5.8], "r²SCAN+rVV10": [1.46, 1.46, 2.5, 5.0, 6.7], "optB88-vdW": [1.66, 1.66, 0.3, 3.2, 5.2], "RPBE": [-0.33, 0.0, 13.0, 13.1, 13.1], "log10_prefactor": 17.8}], "H2*": [{"step": "H2* → H2(g)", "values": "as above"}, {"step": "H2* → 2 H*", "values": "as above"}], "CH3*": [{"step": "CH3* → CH2* + H*", "rev-vdW-DF2": [-0.16, 0.82, 5.8, 7.1, 8.0], "r²SCAN+rVV10": [-0.17, 0.91, 4.8, 6.3, 7.3], "optB88-vdW": [-0.16, 0.85, 5.5, 6.8, 7.8], "RPBE": [-0.04, 0.89, 5.0, 6.4, 7.4], "bonds_at_the_saddle": "C–H 1.71 Å", "log10_prefactor": 14.3}, {"step": "CH3* → CH3(g)", "rev-vdW-DF2": [1.97, 1.97, -3.1, 0.3, 2.7], "r²SCAN+rVV10": [1.85, 1.85, -1.8, 1.4, 3.6], "optB88-vdW": [1.88, 1.88, -2.2, 1.1, 3.4], "RPBE": [1.33, 1.33, 3.6, 5.9, 7.5], "log10_prefactor": 17.6}], "(MeCp)*": [{"step": "(MeCp)* → cyclo[C(CH2)CHCHCHCH]* + H*", "values": "as above"}], "CH3O*": [{"step": "CH3O* → CH3* + O*", "rev-vdW-DF2": [-0.91, 1.31, -0.5, 1.8, 3.5], "r²SCAN+rVV10": [-1.04, 1.29, -0.2, 2.1, 3.7], "optB88-vdW": [-0.85, 1.32, -0.5, 1.8, 3.4], "RPBE": [-0.4, 1.66, -4.2, -1.2, 0.9], "bonds_at_the_saddle": "C–O 1.96 Å", "log10_prefactor": 13.4}, {"step": "CH3O* → HCHO* + H*", "values": "as above"}]}, "the_precursor_alone": {"about": "One dose and purge of the precursor on the clean face at 400 °C, in rev-vdW-DF2's simulation.", "gases_given_off_less_taken_up_per_nm2": {"H2(g)": 5.7, "Hf(CH3O)(MeCp)2(CH3)(g)": -1.1, "CO(g)": 0.28, "CH4(g)": 0.14, "cyclo[C(CH2)CHCHCHCH](g)": 0.015}, "left_on_each_nm2": {"Hf(cyclo[C(CH2)CHCHCHCH])*": 1.1, "CCHC*": 1.1, "O*": 0.79, "CHCHCCHC*": 0.5, "C2*": 0.43, "CCHCC*": 0.35}, "one_of_its_routes": "Hf(CH3O)(MeCp)2(CH3)(g) → Hf(cyclo[C(CH2)CHCHCHCH])* + CHCHCCHC* + 2/3 CCHC* + 31/6 H2(g) + 1/2 C2* + O*", "steps": [{"step": "Hf(CH3O)(MeCp)2(CH3)(g) → Hf(CH3O)(MeCp)2(CH3)*", "values": "as above"}, {"step": "Hf(CH3O)(MeCp)2(CH3)* → Hf(MeCp)2(CH3)* + CH3O*", "values": "as above"}, {"step": "Hf(MeCp)2(CH3)* → Hf(MeCp)(CH3)* + (MeCp)*", "values": "as above"}, {"step": "(MeCp)* → cyclo[C(CH2)CHCHCHCH]* + H*", "values": "as above"}, {"step": "cyclo[C(CH2)CHCHCHCH]* → cyclo[C(CH)CHCHCHCH]* + H*", "rev-vdW-DF2": [0.43, 1.11, 2.5, 4.4, 5.6], "r²SCAN+rVV10": [0.44, 1.18, 1.8, 3.7, 5.1], "optB88-vdW": [0.49, 1.2, 1.6, 3.6, 5.0], "RPBE": [0.7, 1.33, 0.2, 2.4, 4.0], "bonds_at_the_saddle": "C–H 1.60 Å", "log10_prefactor": 14.1}, {"step": "cyclo[C(CH)CHCHCHCH]* → cyclo[C(C)CHCHCHCH]* + H*", "rev-vdW-DF2": [0.24, 0.8, 5.8, 7.0, 8.0], "r²SCAN+rVV10": [0.26, 0.87, 5.0, 6.4, 7.4], "optB88-vdW": [0.23, 0.83, 5.5, 6.8, 7.8], "RPBE": [0.3, 0.86, 5.2, 6.6, 7.6], "bonds_at_the_saddle": "C–H 1.67 Å", "log10_prefactor": 14.1}, {"step": "cyclo[C(C)CHCHCHCH]* → CHCHC(C)CHCH*", "rev-vdW-DF2": [0.5, 1.36, 0.1, 2.4, 4.0], "r²SCAN+rVV10": [0.45, 1.39, -0.2, 2.1, 3.8], "optB88-vdW": [0.57, 1.47, -1.0, 1.4, 3.2], "RPBE": [0.75, 1.65, -2.9, -0.1, 1.9], "bonds_at_the_saddle": "C–C 2.21 Å", "log10_prefactor": 14.3}, {"step": "CHCHC(C)CHCH* → CHCHCCHCH* + C*", "rev-vdW-DF2": [0.15, 0.8, 4.9, 6.3, 7.4], "r²SCAN+rVV10": [0.25, 0.93, 3.5, 5.2, 6.4], "optB88-vdW": [0.07, 0.76, 5.3, 6.7, 7.7], "RPBE": [0.37, 0.92, 3.6, 5.3, 6.5], "bonds_at_the_saddle": "C–C 1.84 Å", "log10_prefactor": 13.4}, {"step": "CHCHCCHCH* → CHCHCCHC* + H*", "rev-vdW-DF2": [0.15, 0.97, 3.9, 5.5, 6.7], "r²SCAN+rVV10": [0.18, 1.02, 3.4, 5.1, 6.3], "optB88-vdW": [0.18, 1.04, 3.3, 5.0, 6.2], "RPBE": [0.18, 1.05, 3.1, 4.8, 6.0], "bonds_at_the_saddle": "C–H 1.68 Å", "log10_prefactor": 14.1}, {"step": "2 C* → C2*", "times": "1/2", "rev-vdW-DF2": [-0.84, 0.83, 4.7, 6.2, 7.3], "r²SCAN+rVV10": [-1.08, 0.84, 4.5, 6.1, 7.2], "optB88-vdW": [-0.7, 0.85, 4.5, 6.1, 7.1], "RPBE": [-1.08, 0.67, 6.4, 7.6, 8.4], "bonds_at_the_saddle": "C–C 2.42 Å", "log10_prefactor": 13.5}, {"step": "Hf(MeCp)(CH3)* + CH3O* → Hf(CH3O)(MeCp)(CH3)*", "rev-vdW-DF2": [-0.6, 0.68, 4.4, 5.7, 6.5], "r²SCAN+rVV10": [-0.71, 0.7, 4.2, 5.4, 6.3], "optB88-vdW": [-0.64, 0.68, 4.4, 5.6, 6.5], "RPBE": [-0.25, 1.09, 0.1, 2.0, 3.4], "bonds_at_the_saddle": "Hf–O 3.09 Å", "log10_prefactor": 11.6}, {"step": "Hf(CH3O)(MeCp)(CH3)* → Hf(CH3O)(MeCp)* + CH3*", "rev-vdW-DF2": [0.54, 0.9, 3.5, 5.1, 6.3], "r²SCAN+rVV10": [0.62, 1.02, 2.2, 4.1, 5.4], "optB88-vdW": [0.64, 0.94, 3.1, 4.8, 6.0], "RPBE": [0.54, 0.98, 2.6, 4.4, 5.7], "bonds_at_the_saddle": "Hf–C 3.27 Å", "log10_prefactor": 13.1}, {"step": "Hf(CH3O)(MeCp)* → Hf(MeCp)* + CH3O*", "rev-vdW-DF2": [1.05, 1.7, -4.9, -1.7, 0.6], "r²SCAN+rVV10": [1.22, 1.9, -6.9, -3.4, -0.9], "optB88-vdW": [1.05, 1.68, -4.6, -1.4, 0.8], "RPBE": [0.77, 1.55, -3.2, -0.3, 1.7], "bonds_at_the_saddle": "Hf–O 4.12 Å", "log10_prefactor": 13.3}, {"step": "Hf(MeCp)* → Hf(cyclo[C(CH2)CHCHCHCH])* + H*", "values": "as above"}, {"step": "CH3O* → CH3* + O*", "values": "as above"}, {"step": "CH3* → CH2* + H*", "times": "2", "values": "as above"}, {"step": "CH2* → CH* + H*", "times": "2", "rev-vdW-DF2": [0.26, 0.97, 3.9, 5.5, 6.6], "r²SCAN+rVV10": [0.28, 1.06, 2.9, 4.7, 6.0], "optB88-vdW": [0.25, 1.0, 3.5, 5.2, 6.4], "RPBE": [0.31, 0.99, 3.6, 5.3, 6.5], "bonds_at_the_saddle": "C–H 1.73 Å", "log10_prefactor": 14.0}, {"step": "2 CH* → C2H2*", "times": "2/3", "rev-vdW-DF2": [-0.03, 1.25, -0.3, 2.0, 3.6], "r²SCAN+rVV10": [0.04, 1.36, -1.5, 1.1, 2.8], "optB88-vdW": [0.06, 1.3, -0.9, 1.5, 3.2], "RPBE": [0.01, 1.3, -0.9, 1.6, 3.3], "bonds_at_the_saddle": "C–C 2.31 Å", "log10_prefactor": 13.0}, {"step": "C2H2* → CHC* + H*", "times": "2/3", "rev-vdW-DF2": [0.55, 1.28, 1.8, 3.9, 5.4], "r²SCAN+rVV10": [0.55, 1.44, 0.1, 2.5, 4.2], "optB88-vdW": [0.54, 1.22, 2.5, 4.5, 5.9], "RPBE": [0.58, 1.33, 1.2, 3.4, 5.0], "bonds_at_the_saddle": "C–H 2.06 Å", "log10_prefactor": 15.2}, {"step": "CHC* + CH* → CHCHC*", "times": "2/3", "rev-vdW-DF2": [-0.7, 0.97, 2.8, 4.6, 5.9], "r²SCAN+rVV10": [-0.64, 1.12, 1.2, 3.3, 4.8], "optB88-vdW": [-0.69, 0.97, 2.8, 4.6, 5.9], "RPBE": [-0.67, 0.95, 3.0, 4.8, 6.1], "bonds_at_the_saddle": "C–C 2.09 Å", "log10_prefactor": 13.2}, {"step": "CHCHC* → CCHC* + H*", "times": "2/3", "rev-vdW-DF2": [0.61, 1.24, 1.4, 3.4, 4.9], "r²SCAN+rVV10": [0.67, 1.32, 0.6, 2.8, 4.4], "optB88-vdW": [0.61, 1.28, 0.9, 3.1, 4.6], "RPBE": [0.65, 1.25, 1.3, 3.4, 4.9], "bonds_at_the_saddle": "C–H 1.62 Å", "log10_prefactor": 14.4}, {"step": "2 H* → H2*", "times": "31/6", "values": "as above"}, {"step": "H2* → H2(g)", "times": "31/6", "values": "as above"}]}, "by_thermodynamics": {"about": "Each reactant's most favourable overall reaction by itself or with the film, whatever its rate, among the calculated solids and this network's gases, by rev-vdW-DF2's free energy at 300 °C.", "Hf(CH3O)(MeCp)2(CH3)": {"reaction": "27 HfSi(s) + Hf(CH3O)(MeCp)2(CH3)(g) → 27/2 HfSi2(s) + 1/2 HfO2(s) + 14 HfC(s) + 10 H2(g)", "electronic energy, and free energy at 200, 300 and 400 °C with each gas at 1 bar, in eV": {"rev-vdW-DF2": [-8.3, -15.6, -16.57, -17.59], "r²SCAN+rVV10": [-7.45, -14.75, -15.72, -16.74], "optB88-vdW": [-9.36, -16.67, -17.63, -18.65], "RPBE": [-2.41, -9.72, -10.68, -11.7]}, "agreement": "The functionals agree on the sign at 300 °C, where they differ by up to 6.95 eV, or 46% of its mean size."}, "Si2Cl6": {"reaction": "5 HfSi(s) + Si2Cl6(g) → 7/2 HfSi2(s) + 3/2 HfCl4(g)", "electronic energy, and free energy at 200, 300 and 400 °C with each gas at 1 bar, in eV": {"rev-vdW-DF2": [-1.9, -2.44, -2.53, -2.63], "r²SCAN+rVV10": [-1.58, -2.12, -2.21, -2.31], "optB88-vdW": [-1.95, -2.48, -2.58, -2.67], "RPBE": [-2.02, -2.56, -2.65, -2.75]}, "agreement": "The functionals agree on the sign at 300 °C, where they differ by up to 0.44 eV, or 18% of its mean size."}, "H2": "none"}, "decomposition_in_the_gas": {"method": "Single points in Gaussian bases in our DFT code, on PBE0-D3(BJ) structures, for the single steps that a search with the learned potential OrbMol-v2 found likeliest. Saddles have transition-state theory's rates, and bonds that break without one a ceiling, from rejoining at every collision. The rates are for 10 Pa of the vapour in 100 Pa of N2, and are forward ones alone, so less is lost where the products rejoin. Surfaces, chains and routes of several steps aren't counted, and can be far faster. Against 5 measured rates of silanes' and aluminium alkyls' eliminations at high pressure, the rates were off by a mean factor of 18.1 in ωB97M-V, 19.8 in PBE0-D3(BJ) and 86.0 in r²SCAN-D4. As free-energy barriers, in ωB97M-V, 8 differences between them of over 0.2 eV (0.68 on average) were 29% off, and 100% had the right sign. So ωB97M-V missed our pass mark (tenfold, with differences under 50% off and 85% right in sign). No transition metal's rate was checked, nor the slowing at low pressure. These rates aren't in the simulation.", "Hf(CH3O)(MeCp)2(CH3)": {"fastest_at_400_°C": "Hf(CH3O)(MeCp)2(CH3) → Hf(HCHO)(MeCp)2 + CH4", "log10 of the calculated channels' forward rate per second at 200, 300 and 400 °C": {"ωB97M-V": [-6.5, -3.2, -0.9], "PBE0-D3(BJ)": [-4.5, -1.6, 0.5], "r²SCAN-D4": [-4.0, -1.2, 0.8], "ωB97M(2)": [-5.5, -2.4, -0.2]}}, "Si2Cl6": {"fastest_at_400_°C": "Si2Cl6 → SiCl4 + SiCl2", "log10 of the calculated channels' forward rate per second at 200, 300 and 400 °C": {"ωB97M-V": [-7.2, -3.5, -1.0], "PBE0-D3(BJ)": [-7.7, -3.9, -1.3], "r²SCAN-D4": [-7.7, -4.0, -1.3], "ωB97M(2)": [-8.3, -4.4, -1.7], "CCSD(T)": [-8.8, -4.8, -2.1]}}, "H2": {"fastest_at_400_°C": "H2 → 2 H", "log10 of a ceiling on the calculated channels' forward rate per second at 200, 300 and 400 °C": {"ωB97M-V": [-39.8, -31.6, -25.8], "PBE0-D3(BJ)": [-38.0, -30.1, -24.5], "r²SCAN-D4": [-39.4, -31.3, -25.6], "ωB97M(2)": [-39.8, -31.6, -25.8], "CCSD(T)": [-40.2, -31.9, -26.1]}}}}, "simulated_growth": {"about": "Simulated every 25 °C. Growth is the metal's atoms a nm² in the last cycle, and counts from 0.15. It's unlimited, as in chemical vapour deposition, if it's over 30 or if a dose of the precursor by itself still deposits over a quarter as much after 200 to 1,900 s of it, on the shared steps, which lack any traps or routes that this cycle's add. That deposit may then still be changing, by tenfold or more. What one reactant deposits otherwise is named at about that share, and etching is a net loss of the metal. Such rates assume an endless supply of gas. Self-limited growth needn't be saturated, since the cycle may clear the residues that stop a reactant by itself. A window is where growth is self-limited, the metal's share of the deposit is within 9 at.% of the film's, the precursor doesn't go on depositing with its residues, and no foreign solid is named. One is named only if it's favoured at the end of every dose (in unlimited growth, of the precursor's), among the elements and the incomplete set of compounds, nearly all binary, that were calculated. The face also has to hold over one atom a nm² of each of its foreign elements, even if only in whole ligands, so a solid may be favoured within a window too. Of several, the one that gains most for each of its atoms is named, though another may be more stable. All four functionals put every checked deposition from a halide, a carbonyl or RuO4 too far uphill, by about half of its enthalpy's mean size, so a lack of growth, or etching, may be false even where they agree.", "doubt": "The precursor's carbon has no sink in the model's main runs, so any that stays shuts the face, and limits the growth by assumption. A lack of deposition by the precursor alone, or a window's upper end, is therefore no sign that it's stable. In the other limit, if its carbon can also become graphite with no barrier, which may be too easy, the precursor alone first goes on depositing at 650 °C in rev-vdW-DF2. Only bare C atoms and chains become graphite, so any other fragments can jam the face, and delay that by over 100 K. ", "rev-vdW-DF2": {"outcomes": {"50 to 150 °C": "no growth of HfSi, with solid C favoured", "175 to 300 °C": "no growth of HfSi, with solid HfC favoured", "325 to 425 °C": "no growth of HfSi, with solid HfO2 favoured", "450 °C": "no growth of HfSi, with solid HfC favoured", "475 to 550 °C": "etching, with solid HfC favoured", "575 to 625 °C": "etching, with solid HfC favoured; a dose converts or removes nearly all of the main solid within reach, so the amounts may depend on that assumed depth", "650 °C": "etching, with solid HfO2 favoured; a dose converts or removes nearly all of the main solid within reach, so the amounts may depend on that assumed depth"}, "°C": [100, 150, 200, 250, 300, 350, 400], "Hf in a cycle": [0, 0, 0, 0, 0, 0, 0], "Si in a cycle": [0.011, 0, 0, 0, 0, 0, 0], "Hf from the precursor alone, with no sink for its carbon": [0, 0, 0, 0, 0, 0, 0], "Hf from the precursor alone, if its residues can form solids, and its carbon graphite, with no barrier": [0, 0, 0, 0, 0, 0, 0], "still_changing_in_the_last_cycle": "125 °C", "C left in broken ligands by its first dose": [5.8, 6.2, 7.4, 7.6, 8.4, 13, 14], "at_400_°C_where_the_cycles_give_no_growth": {"left_on_each_nm2": {"Cl*": 2.7, "Hf(cyclo[C(CH2)CHCHCHCH])*": 2.3, "O*": 1.8}}}, "r²SCAN+rVV10": {"outcomes": {"50 to 150 °C": "no growth of HfSi, with solid C favoured", "175 to 275 °C": "no growth of HfSi, with solid SiC favoured", "300 to 575 °C": "no growth of HfSi, with solid HfO2 favoured", "625 to 650 °C": "etching, with solid HfC favoured"}, "°C": [100, 150, 200, 250, 300, 350, 400], "Hf in a cycle": [0, 0, 0, 0, 0, 0, 0], "Si in a cycle": [0, 0.0085, 0, 0, 0, 0, 0], "Hf from the precursor alone, with no sink for its carbon": [0, 0, 0, 0, 0, 0, 0], "Hf from the precursor alone, if its residues can form solids, and its carbon graphite, with no barrier": [0, 0, 0, 0, 0, 0, 0], "still_changing_in_the_last_cycle": "175 to 200 and 300 °C", "C left in broken ligands by its first dose": [4.0, 6.2, 6.4, 7.4, 7.5, 7.8, 11], "at_400_°C_where_the_cycles_give_no_growth": {"left_on_each_nm2": {"Cl*": 3.0, "Hf(cyclo[C(CH2)CHCHCHCH])*": 2.3, "O*": 2.2}, "most_limiting_step": "The face is still slowly filling with C and O, of which the doses remove less than they bring."}}, "optB88-vdW": {"outcomes": {"50 °C": "no growth of HfSi, with solid HfC favoured", "75 to 150 °C": "no growth of HfSi, with solid C favoured", "175 to 300 °C": "no growth of HfSi, with solid HfC favoured", "325 to 425 °C": "no growth of HfSi, with solid HfO2 favoured", "450 to 500 °C": "etching, with solid HfC favoured", "525 °C": "etching, with solid HfC favoured; a dose converts or removes nearly all of the main solid within reach, so the amounts may depend on that assumed depth", "550 °C": "etching, with solid HfO2 favoured", "575 to 650 °C": "etching, with solid HfO2 favoured; a dose converts or removes nearly all of the main solid within reach, so the amounts may depend on that assumed depth"}, "°C": [100, 150, 200, 250, 300, 350, 400], "Hf in a cycle": [0, 0, 0, 0, 0, 0, -0.0095], "Si in a cycle": [-0.0085, 0, 0, 0, 0, 0, -0.0095], "Hf from the precursor alone, with no sink for its carbon": [0, 0, 0, 0, 0, 0, 0], "Hf from the precursor alone, if its residues can form solids, and its carbon graphite, with no barrier": [0, 0, 0, 0, 0, 0, 0], "where_the_film_loses_almost_only_Si,_which_can't_last": "50 to 125 °C", "C left in broken ligands by its first dose": [2.7, 4.1, 4.5, 5.8, 7.5, 12, 15], "at_400_°C_where_the_cycles_give_no_growth": {"left_on_each_nm2": {"Cl*": 3.4, "O*": 2.2, "Hf(cyclo[C(CH2)CHCHCHCH])*": 2.2}}}, "RPBE": {"outcomes": {"50 to 600 °C": "no growth of HfSi", "625 to 650 °C": "etching"}, "°C": [100, 150, 200, 250, 300, 350, 400], "Hf in a cycle": [0, 0, 0, 0, 0, 0, 0], "Si in a cycle": [0, 0, 0, 0, 0, 0.13, 0], "Hf from the precursor alone, with no sink for its carbon": [0, 0, 0, 0, 0, 0, 0], "Hf from the precursor alone, if its residues can form solids, and its carbon graphite, with no barrier": [0, 0, 0, 0, 0, 0, 0], "still_changing_in_the_last_cycle": "350 to 375 °C", "C left in broken ligands by its first dose": [0, 0, 0, 0, 0, 0, 0], "at_400_°C_where_the_cycles_give_no_growth": {"left_on_each_nm2": {"Si*": 14}, "most_limiting_step": "Si2Cl6* → SiCl2SiCl3* + Cl*, in the dose and purge of Si2Cl6. Its barrier on the bare face is 0.00 eV. Made ten times faster both ways, it raises the growth a few cycles later from 1.1e-07 to 2.2e-07, the most of 18 tried that pile up no residue. Over the last 20 of 200 more cycles the mean growth is 7e-08 with that haste, and -9.4e-09 without."}}, "rev-vdW-DF2, if every adsorbate crowds every other": {"50 to 75 °C": "no growth of HfSi, with solid HfCl3 favoured", "100 to 150 °C": "no growth of HfSi, with solid C favoured", "175 to 200 °C": "no growth of HfSi, with solid HfC favoured", "225 to 250 °C": "no growth of HfSi, with solid HfO2 favoured", "275 to 325 °C": "no growth of HfSi, with solid HfC favoured", "350 to 425 °C": "no growth of HfSi, with solid HfO2 favoured", "450 to 525 °C": "no growth of HfSi, with solid HfC favoured", "550 to 600 °C": "etching, with solid HfC favoured", "625 °C": "etching, with solid HfC favoured; a dose converts or removes nearly all of the main solid within reach, so the amounts may depend on that assumed depth", "650 °C": "etching, with solid HfO2 favoured; a dose converts or removes nearly all of the main solid within reach, so the amounts may depend on that assumed depth"}, "rev-vdW-DF2, if a metal atom can join or leave the film with one halogen, as at a kink": {"50 to 150 °C": "no growth of HfSi, with solid C favoured", "175 to 250 °C": "no growth of HfSi, with solid HfC favoured", "275 °C": "no growth of HfSi, with solid HfO2 favoured", "300 °C": "etching, with solid HfC favoured", "325 to 375 °C": "etching, with solid HfO2 favoured", "400 to 425 °C": "etching, with solid HfO2 favoured; a dose converts or removes nearly all of the main solid within reach, so the amounts may depend on that assumed depth", "450 to 550 °C": "etching, with solid HfC favoured; a dose converts or removes nearly all of the main solid within reach, so the amounts may depend on that assumed depth", "575 to 625 °C": "etching, with solid C favoured; a dose converts or removes nearly all of the main solid within reach, so the amounts may depend on that assumed depth", "650 °C": "etching, with solid HfO2 favoured; a dose converts or removes nearly all of the main solid within reach, so the amounts may depend on that assumed depth"}}, "one_simulated_cycle": {"about": "Cycle 100 of rev-vdW-DF2's simulation at 400 °C, on each nm². Only the largest amounts are given.", "doses": [{"dose": "Hf(CH3O)(MeCp)2(CH3)", "gases_given_off_less_taken_up": {}, "left_after_its_purge": {"Cl*": 2.7, "Hf(cyclo[C(CH2)CHCHCHCH])*": 2.3, "O*": 1.8}, "change_in_solids": {}}, {"dose": "Si2Cl6", "gases_given_off_less_taken_up": {"SiCl2(g)": 4.8, "Si2Cl6(g)": -2.4}, "left_after_its_purge": {"Cl*": 7.5, "Hf(cyclo[C(CH2)CHCHCHCH])*": 2.3, "O*": 1.8}, "change_in_solids": {}}, {"dose": "H2", "gases_given_off_less_taken_up": {"HCl(g)": 4.8, "H2(g)": -2.4}, "left_after_its_purge": {"Cl*": 2.7, "Hf(cyclo[C(CH2)CHCHCHCH])*": 2.3, "O*": 1.8}, "change_in_solids": {}}]}, "simulated_window_up_to_400_°C": {"rev-vdW-DF2": "none", "r²SCAN+rVV10": "none", "optB88-vdW": "none", "RPBE": "none", "agreement": "No functional has one.", "rev-vdW-DF2, if every adsorbate crowds every other": "none", "rev-vdW-DF2, if the steps whose tops weren't found have no barrier": "none", "rev-vdW-DF2, if a metal atom can join or leave the film with one halogen, as at a kink": "none"}}